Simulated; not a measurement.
{"property": "adsorption energy", "adsorbate": "Br", "adsorbate_name": "bromine atom", "adsorbate_formula": "Br", "surface": "bare W(110)", "series": ["Adsorption of single atoms on bare W(110), changing the element", "Adsorption of Br on the close-packed faces of bare metals, changing the metal", "Adsorption of Br on the metals, nitrides and oxides that meet in selective deposition, changing the surface"], "definition": "The energy of the slab with one adsorbate, less those of the relaxed clean slab and the free adsorbate, so that a negative one means binding. It has no zero-point, thermal or spin–orbit term.", "method": "Plane-wave PAW DFT, with a dipole correction and Gaussian smearing of 0.2 eV, extrapolated to none. r²SCAN+rVV10 relaxed the slabs at a cutoff of 570 eV with a Γ-centred 3×3 mesh. rev-vdW-DF2, vdW-DF2 and RPBE each relaxed the lowest structure and its references again, with no search of its own (so a looser form may be lower in it) and with the slab scaled to its own lattice, at 510 eV (570 for vdW-DF2). The free adsorbate is in a box, at Γ with 0.01 eV of smearing. The DFT code's cutoffs are the middle of a smooth edge, and its single points have its search for lower electronic states. The slab's runs have no spin, and that with the adsorbate was tested for a magnetic state.", "slab": "The slab was cut from the bulk crystal, with 4 atomic layers. The lowest 2 are held at the bulk's places. Its cell has 64 W, and one adsorbate on one side, which is 0.88 per nm².", "search": "The learned potential PET-MAD with D3 and another learned potential proposed poses from 128 starts and 8 further moves. DFT took a few steps in 4 trials, and went on to relax 3. The search didn't look for reactions with the surface or for sites beneath it, which may lie lower. Starts were put in contact, so a barrier may lie between the gas and a structure here.", "known_errors": "Against 21 measured energies of atoms, CH₃, CO and NO on late transition metals, most at a higher coverage than ours, r²SCAN+rVV10 failed our check. It missed them by 0.55 eV on average (23% of their mean), always binding too strongly, and changes between like cases by 0.14 eV (38%). The other methods' errors in the energies were 20% in rev-vdW-DF2, 8% in vdW-DF2 and 8% in RPBE. For CO and NO alone r²SCAN+rVV10's error was 51%, and it put CO on another site on 4 of 5 metals where it is measured on top. None of those adsorbates had Br. Against the RPA on its own structures, on Cu, Ru, Mo and TiN, r²SCAN+rVV10 bound molecules more strongly by 0.42 eV on average (44%, in 38 cases), and atoms and radicals by 0.45 eV (12%, in 17). rev-vdW-DF2 did so by 21% and 13%. In 70 random cases, two searches that were at least as thorough as this one differed by over 0.05 eV in five (by up to 1.2 eV, or about 50%), and in a sixth only one of them found a minimum with the molecule whole. So a lower structure is missed in a few per cent or more. In 25 cases, 1.3 to 2 times the area moved the energy by 0.02 eV on average (1%), and 0.19 at most. On ten metallic faces two more held layers moved CO's and O's energies by 0.06 eV on average (2%), and by 0.13 at most.", "adsorption_energy_eV": {"r²SCAN+rVV10": -4.1, "rev-vdW-DF2": -3.9, "vdW-DF2": -3.29, "RPBE": -3.35}, "the_same_from_half_of_Br2_eV": {"r²SCAN+rVV10": -2.94, "rev-vdW-DF2": -2.66, "vdW-DF2": -2.23, "RPBE": -2.23}, "in_r²SCAN+rVV10": {"geometry": {"about": "A bond here is a distance within 0.4 Å of the sum of two covalent radii, or 0.3 Å with H.", "binding": "It is bonded to 3 W of the surface, in a hollow with no atom of the next layer beneath it.", "bonds_to_the_surface": {"adsorbate Br to surface W": {"ang": [2.64, 2.71, 2.71], "bond_index_ICOBI": [0.36, 0.31, 0.31]}}, "height_of_its_lowest_Br_over_the_outermost_W_ang": 2.09, "largest_move_in_the_slab_but_for_H_ang": {"W": 0.07}, "shortest_distance_to_its_periodic_images_ang": 10.95}, "parts_of_the_energy_eV": {"straining_the_slab": 0.09, "joining_the_two_in_those_shapes": -4.19}, "rVV10's_term_within_the_whole_eV": -0.24, "bader_charges_e": {"net_on_the_adsorbate's_atoms": -0.53, "at_its_closest_bonds_before_and_after": {"surface W": [-0.06, 0.12]}}, "work_function_clean_and_covered_eV": [4.99, 4.77], "d_band_centre_of_the_clean_site_from_the_fermi_level_eV": {"W": 0.0}, "moments_muB": {"free_adsorbate": 1.0, "clean_slab": 0.0, "slab_with_the_adsorbate": 0.0, "of_which_on_the_adsorbate_by_hirshfeld": 0.0}, "vibrations": {"about": "Harmonic and unscaled. The slab is fixed but for atoms bonded to the adsorbate (unless 6.5 or more times as heavy as their partner), so some modes are partly the slab's. The zero-point change is with all of it fixed. The adsorbed list has only modes with over 12% of their kinetic energy on the adsorbate. Modes against the surface are rough, and those under 100 cm⁻¹ aren't listed.", "adsorbed_per_cm": [195], "change_of_zero_point_energy_on_adsorption_eV": 0.02}, "other_relaxed_structures": [{"binding": "It is bonded to 4 W of the surface.", "closest_bonds": ["adsorbate Br to surface W, 2.65 Å", "adsorbate Br to surface W, 2.65 Å"], "energy_from_the_same_zero_eV": -3.98}], "structure": {"about": "In Å, from the slab's nearest atom, with z along the outward normal.", "cell_ang": [[10.951, 0.0, 0.0], [-3.65, 10.325, 0.0], [0.0, 0.0, 24.0]], "adsorbate": ["Br 1.34 -0.95 2.07"], "nearest_atoms_of_the_slab": ["W 0.00 0.00 0.00", "W 2.83 -0.04 0.00", "W 0.98 -2.65 0.00", "W 3.75 -2.65 -0.03", "W 1.88 2.56 -0.04", "W -1.79 -2.62 -0.04", "W 1.88 -1.33 -2.18", "W -2.68 -0.04 -0.03", "W -0.85 2.55 -0.03", "W 5.52 -0.04 -0.03"]}}, "as_the_other_functionals_relaxed_it": {"rev-vdW-DF2": {"lattice_longer_by_percent": 0.3, "bond_from_its_Br_to_W_ang": 2.64}, "vdW-DF2": {"lattice_longer_by_percent": 2.7, "bond_from_its_Br_to_W_ang": 2.73}, "RPBE": {"lattice_longer_by_percent": 1.1, "bond_from_its_Br_to_W_ang": 2.67}}, "orbital_levels_from_the_vacuum_eV": {"about": "An empty level within 1.2 eV of the vacuum is left out.", "r²SCAN+rVV10": {"free_adsorbate": {"highest_filled": -7.73, "lowest_empty": -6.78}}}, "runs_below": "They are those on the slab with its adsorbate, and any that ran out of memory. The references' had like inputs, and are left out with their warnings. The first steps were stopped after six on purpose, which the DFT code can call a failure.", "run_times": ["relaxations with a learned potential, and not DFT (65 atoms): 4 s on one shared H100.", "search for poses with the learned potential PET-MAD-S 1.6.0 and D3 (65 atoms): 195 s on 16 vCPUs (Intel Xeon).", "r²SCAN+rVV10 first steps from several poses in the DFT code (65 atoms): 1,093 s on 8 vCPUs (AMD EPYC).", "r²SCAN+rVV10 relaxation (65 atoms): 179 s on 8 vCPUs (AMD EPYC).", "r²SCAN+rVV10 forces at displaced structures, for vibrations, in the DFT code (65 atoms): 1,886 s on 8 vCPUs (AMD EPYC).", "r²SCAN+rVV10 single point (65 atoms): 711 s on 16 vCPUs (AMD EPYC).", "r²SCAN+rVV10 single point (65 atoms): 217 s on 8 vCPUs (AMD EPYC).", "rev-vdW-DF2 relaxation (65 atoms): 127 s on 8 vCPUs (AMD EPYC).", "rev-vdW-DF2 single point (65 atoms): 97 s on 8 vCPUs (AMD EPYC).", "vdW-DF2 relaxation (65 atoms): 176 s on 8 vCPUs (AMD EPYC).", "vdW-DF2 single point (65 atoms): 130 s on 8 vCPUs (Intel Xeon).", "RPBE relaxation (65 atoms): 115 s on 8 vCPUs (AMD EPYC).", "RPBE single point (65 atoms): 95 s on 8 vCPUs (Intel Xeon)."]}